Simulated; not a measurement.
{"material": "amorphous Si₅₉B₄₁ oxide", "family": "silicate glasses and oxynitrides", "design": {"base": "Si", "second": "B", "second_percent": 41, "third": null, "third_percent": 0, "fourth": null, "fourth_percent": 0, "nitrogen": 0}, "nominal_atomic_percent": {"B": 14.67, "O": 64.22, "Si": 21.11}, "method": "One cell of this glass, which learned potentials quenched from the melt and DFT then relaxed. One cell's values scatter about the glass's. Springs kept the hot anions from pairing. So fast a quench leaves more disorder than a real glass has, and the composition may really crystallise or unmix. VASP then calculated the cells in r²SCAN+rVV10 at one k-point, without spin. A cell counts as relaxed if no force is over 0.15 eV/Å. A learned potential proposes how the ions follow a strain or a field, and directions in which it slides are pinned. That can leave one cell's modulus a fifth too high. The moduli are Voigt's averages, an upper bound. Neighbours are counted within 1.32 times the cation's usual distance to its three nearest anions, and their means are over the cations. The mean bond length averages each kind of bond's median. The formation energy is from the elements' crystals and molecules, whose runs had their own cutoff and k-meshes, with no correction. The electrons' responses are plain r²SCAN's. The spectrum is of independent electrons on a finer mesh, with the empty bands raised by HSE06's shift. Tauc's line is fitted where α is 30,000 to 200,000 per cm, and no gap is given where it ends well below the cells' lowest transitions. The index is at 633 nm, from ε∞ in a finite field, with that spectrum's dispersion.", "check_against_measurements": {"summary": "Against measurements on dense films and bulk glasses of oxides and oxynitrides, this method's mean error, and its root-mean-square error in a change, were: density 1% low and 5% (45 cases); Young's modulus 18% low and 21% (29 cases); index 1% high and 3% (34 cases); dielectric constant κ 3% low and 37% (76 cases); Tauc gap 13% low and 23% (31 cases, and 1 with no value). Over amorphous materials of all sorts, they were 1% high and 2% for 50 bond lengths, and 1% high and 13% for 53 coordination numbers. No formation energy or thermal conductivity was compared.", "properties": {"density": {"bar": "met", "least_change_taken_as_resolved": "12%"}, "Young's modulus": {"bar": "missed, with an error in a change of 21% (23% among films), against a bar of 11% and 64% for predicting no change", "least_change_taken_as_resolved": "26%"}, "refractive index": {"bar": "missed, with an error in a change of 4.1% among films, against a bar of 3.5% and 19% for predicting no change", "least_change_taken_as_resolved": "7%"}, "dielectric constant κ": {"bar": "missed, with an error in a change of 37% (45% among films), against a bar of 15% and 90% for predicting no change", "least_change_taken_as_resolved": "57%"}, "Tauc gap": {"bar": "missed, with an error in a change of 23%, against a bar of 9% and 39% for predicting no change", "least_change_taken_as_resolved": "26%"}, "mean bond length": {"bar": "missed, with an error in a change of 2.7% among films, against a bar of 2% and 22% for predicting no change", "least_change_taken_as_resolved": "4%"}, "mean coordination number": {"bar": "missed, with an error in a change of 13% (15% among films), against a bar of 10% and 69% for predicting no change", "least_change_taken_as_resolved": "17%"}}}, "atoms_in_the_cell": {"B": 16, "O": 66, "Si": 21}, "density_g_per_cm3": 1.892, "youngs_modulus_gpa": 33.682, "mean_coordination": 3.568, "mean_bond_length_angstrom": 1.53, "formation_energy_ev_per_atom": -2.777, "bulk_modulus_gpa": 19.643, "shear_modulus_gpa": 13.87, "failures": [], "structure_from_the_learned_potential": {"cubic_cell_side_angstrom": 11.626, "positions_angstrom": {"B": [[8.779, 1.001, 6.129], [4.324, 3.404, 5.271], [10.397, 3.857, 10.823], [4.009, 10.706, 1.224], [3.692, 6.518, 2.538], [8.913, 9.713, 3.807], [1.54, 9.042, 0.677], [11.103, 1.491, 6.71], [5.774, 2.51, 0.492], [1.177, 0.084, 8.008], [9.995, 0.256, 0.588], [4.205, 3.721, 7.693], [7.62, 7.39, 8.782], [3.152, 10.233, 7.635], [3.418, 5.643, 4.869], [0.892, 6.221, 9.006]], "O": [[9.836, 3.979, 3.844], [6.666, 8.37, 9.002], [11.211, 2.519, 5.791], [2.209, 5.191, 11.294], [0.097, 6.92, 9.87], [2.008, 7.862, 0.148], [5.355, 11.014, 5.052], [1.749, 9.272, 2.019], [6.891, 1.046, 3.716], [3.263, 4.702, 7.695], [4.904, 8.489, 4.45], [8.719, 2.136, 5.36], [4.941, 9.85, 1.781], [0.13, 6.221, 0.845], [6.387, 8.205, 6.498], [4.655, 3.103, 6.565], [1.706, 6.868, 8.128], [3.326, 4.296, 5.001], [0.908, 11.308, 9.277], [3.795, 10.795, 11.509], [10.581, 9.602, 9.711], [9.984, 5.161, 10.81], [2.858, 6.497, 5.789], [7.026, 8.055, 1.82], [9.928, 0.757, 6.857], [0.918, 4.847, 9.054], [9.451, 2.897, 10.627], [7.088, 6.286, 8.187], [0.069, 3.492, 11.072], [5.877, 10.733, 9.952], [2.457, 6.112, 2.127], [2.137, 11.078, 7.268], [8.863, 1.0, 0.731], [3.518, 10.044, 8.947], [10.485, 1.459, 3.494], [0.81, 11.36, 3.396], [9.975, 10.537, 4.107], [5.684, 8.489, 11.334], [3.85, 9.599, 6.66], [7.739, 0.123, 6.086], [0.891, 9.948, 11.524], [4.331, 7.022, 8.057], [2.391, 2.846, 10.082], [6.943, 2.565, 11.413], [9.149, 8.465, 3.289], [10.659, 0.185, 11.034], [3.996, 0.896, 9.521], [4.102, 6.155, 3.773], [7.624, 10.124, 4.031], [5.737, 2.353, 1.83], [8.121, 9.573, 10.751], [8.911, 7.602, 9.113], [9.878, 7.758, 11.493], [0.566, 1.16, 7.436], [8.644, 5.929, 2.459], [7.135, 6.987, 4.178], [4.586, 2.599, 11.469], [4.717, 3.302, 8.889], [7.244, 3.768, 3.438], [2.899, 10.123, 4.294], [10.477, 11.179, 1.652], [4.974, 2.762, 4.278], [8.846, 3.541, 1.416], [4.515, 7.215, 1.701], [5.506, 6.084, 5.978], [3.174, 11.425, 2.042]], "Si": [[5.803, 6.939, 7.392], [10.848, 11.543, 3.18], [5.535, 8.396, 1.31], [8.625, 4.339, 2.799], [4.252, 9.826, 5.108], [3.029, 6.268, 7.398], [2.135, 10.561, 2.954], [10.092, 2.578, 4.603], [4.274, 11.016, 9.986], [6.883, 11.41, 4.73], [11.605, 10.658, 10.4], [8.494, 2.494, 0.233], [8.015, 7.363, 2.894], [3.953, 2.431, 10.003], [9.387, 8.683, 10.253], [6.244, 2.485, 3.35], [5.943, 7.44, 5.109], [6.579, 9.336, 10.298], [1.745, 6.354, 0.705], [10.823, 6.489, 11.176], [1.422, 4.076, 10.392]]}}, "structure_relaxed_by_dft": {"cubic_cell_side_angstrom": 11.687, "positions_angstrom": {"B": [[8.826, 0.995, 5.957], [4.638, 3.475, 5.59], [10.31, 3.882, 10.91], [3.97, 10.651, 1.14], [3.615, 6.548, 2.605], [8.964, 9.893, 3.548], [1.462, 9.041, 0.596], [11.117, 1.476, 6.695], [5.68, 2.547, 0.743], [1.148, 0.022, 7.952], [10.213, 0.337, 0.49], [4.32, 3.804, 8.015], [7.622, 7.31, 8.861], [3.209, 10.362, 7.531], [3.541, 5.666, 5.003], [0.895, 6.186, 9.125]], "O": [[9.975, 4.08, 3.861], [6.635, 8.282, 9.074], [11.249, 2.575, 5.859], [2.101, 5.122, 11.472], [0.066, 6.876, 9.969], [1.946, 7.825, 0.157], [5.392, 11.154, 4.79], [1.652, 9.353, 1.927], [6.965, 1.149, 3.475], [3.384, 4.786, 7.961], [5.091, 8.582, 4.427], [8.813, 2.14, 5.195], [4.922, 9.839, 1.729], [0.045, 6.234, 0.903], [6.495, 8.358, 6.589], [4.906, 3.258, 6.916], [1.725, 6.854, 8.272], [3.657, 4.317, 5.164], [0.87, 11.177, 9.171], [3.703, 10.622, 11.487], [10.518, 9.582, 9.69], [9.949, 5.2, 10.924], [2.874, 6.445, 5.925], [6.967, 7.992, 1.862], [9.945, 0.72, 6.723], [0.935, 4.809, 9.172], [9.308, 2.964, 10.735], [7.081, 6.266, 8.175], [11.608, 3.467, 11.123], [5.827, 10.671, 10.004], [2.373, 6.144, 2.2], [2.167, 11.19, 7.193], [9.052, 1.01, 0.753], [3.532, 10.11, 8.845], [10.746, 1.584, 3.478], [0.892, 11.401, 3.484], [9.994, 10.75, 3.851], [5.67, 8.407, 11.403], [3.964, 9.801, 6.548], [7.763, 0.146, 5.859], [0.809, 9.878, 11.436], [4.354, 7.16, 8.079], [2.32, 2.77, 10.309], [6.901, 2.397, 0.13], [9.218, 8.631, 3.06], [10.693, 0.137, 10.922], [3.954, 0.845, 9.68], [4.028, 6.229, 3.844], [7.663, 10.281, 3.754], [5.539, 2.8, 2.066], [8.076, 9.525, 10.802], [8.897, 7.527, 9.225], [9.909, 7.801, 11.57], [0.479, 1.102, 7.457], [8.732, 6.014, 2.468], [7.392, 7.189, 4.298], [4.531, 2.435, 0.026], [4.682, 3.313, 9.238], [7.361, 3.919, 3.537], [2.979, 10.048, 4.15], [10.916, 11.485, 1.522], [5.354, 2.728, 4.716], [8.902, 3.551, 1.501], [4.434, 7.221, 1.733], [5.578, 6.27, 5.978], [3.163, 11.431, 1.938]], "Si": [[5.839, 7.086, 7.439], [11.045, 0.044, 3.106], [5.493, 8.355, 1.323], [8.736, 4.43, 2.846], [4.349, 9.925, 4.979], [3.064, 6.308, 7.536], [2.142, 10.578, 2.889], [10.233, 2.656, 4.582], [4.226, 10.985, 10.001], [6.926, 11.554, 4.477], [11.602, 10.617, 10.32], [8.496, 2.473, 0.356], [8.099, 7.455, 2.877], [3.887, 2.352, 10.247], [9.364, 8.667, 10.311], [6.337, 2.655, 3.465], [6.136, 7.607, 5.171], [6.533, 9.276, 10.358], [1.665, 6.342, 0.77], [10.829, 6.506, 11.273], [1.337, 4.016, 10.533]]}}, "run_times": ["melt and quench on the learned potential PET-MAD-S 1.6 (with VASP's single points, to correct its pressure), 2 runs (98 atoms): 6,881 to 7,261 s each on 4 vCPUs (AMD EPYC).", "r²SCAN+rVV10 relaxation in VASP, 6 runs (98 to 103 atoms): 209 to 1,478 s each on 16 vCPUs (AMD EPYC, Intel Xeon).", "r²SCAN response to a field in VASP, 4 runs (98 to 103 atoms): 693 to 1,328 s each on 16 vCPUs (AMD EPYC, Intel Xeon).", "r²SCAN response to a field in VASP (again, by damped steps, as the Born charges had missed their sum rule), 3 runs (98 to 103 atoms): 842 to 2,381 s each on 16 vCPUs (AMD EPYC, Intel Xeon).", "r²SCAN+rVV10 force constants in VASP, 4 runs (98 to 103 atoms): 321 to 613 s each on 16 vCPUs (AMD EPYC, Intel Xeon).", "r²SCAN+rVV10 elastic constants in VASP, 6 runs (98 to 103 atoms): 625 to 2,068 s each on 16 vCPUs (AMD EPYC, Intel Xeon).", "HSE06 levels in VASP, 4 runs (98 to 103 atoms): 84 to 139 s each on 16 vCPUs (AMD EPYC).", "r²SCAN optical spectrum in VASP, 4 runs (98 to 103 atoms): 345 to 473 s each on 16 vCPUs (AMD EPYC, Intel Xeon).", "melt and quench on the learned potential PET-MAD-S 1.6, 4 runs (98 to 103 atoms): 3,128 to 8,639 s each on 4 vCPUs (AMD EPYC, Intel Xeon)."]}